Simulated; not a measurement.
{"formula": "LaPd4ZnAl2", "space_group": "R-3m", "property": "electric field gradients and quadrupole couplings", "method": {"name": "r²SCAN", "program": "our DFT code", "known_error": "In our tests on 74 crystals, 83 quadrupole couplings of various elements lay typically 10% from the measured ones, and within 25% four times in five, though small ones can be far off."}, "notes": ["The gradients are for atoms at rest. Vzz is the tensor's principal value of largest size. A coupling is the size of eQVzz/h, for the isotope's tabulated quadrupole moment Q (Stone, IAEA, INDC(NDS)-0833, 2021). A site's number counts its element's sites in the structure's order."], "caution": "Some of these results are doubtful; see the notes after them.", "values": {"sites": {"La": {"Vzz_1e21_V_per_m2": -12.4, "asymmetry": 0.0, "isotope": "139La", "quadrupole_coupling_size_MHz": 61.8, "highest_NQR_line_MHz": 13.2}, "Pd1": {"Vzz_1e21_V_per_m2": 1.32, "asymmetry": 0.0, "isotope": "105Pd", "quadrupole_coupling_size_MHz": 21.0, "highest_NQR_line_MHz": 6.3}, "Pd2": {"Vzz_1e21_V_per_m2": 0.75, "asymmetry": 0.0, "isotope": "105Pd", "quadrupole_coupling_size_MHz": 12.0, "highest_NQR_line_MHz": 3.59}, "Zn": {"Vzz_1e21_V_per_m2": 0.83, "asymmetry": 0.0, "isotope": "67Zn", "quadrupole_coupling_size_MHz": 2.44, "highest_NQR_line_MHz": 0.731}, "Al": {"Vzz_1e21_V_per_m2": 1.76, "asymmetry": 0.0, "Vzz_axis": "along c (towards a neighbouring Pd)", "isotope": "27Al", "quadrupole_coupling_size_MHz": 6.23, "highest_NQR_line_MHz": 1.87}}}, "structure": {"cell": {"a": 4.266, "c": 26.746}, "sites": [["La", "3a", 0, 0, 0], ["Pd", "6c", 0, 0, 0.1338], ["Pd", "6c", 0, 0, 0.4057], ["Zn", "3b", 0, 0, 0.5], ["Al", "6c", 0, 0, 0.2337]], "relaxed_in": "r²SCAN", "starting_structure": "a calculated one from the Alexandria database"}, "ground_state": {"method": "r²SCAN", "program": "our DFT code", "energy_above_hull_meV_per_atom": 42, "magnetic_order": "none"}, "notes_on_the_results": {"notes": ["By Löwdin's projections, Al's p orbital along the axis of Vzz holds 0.74 electrons, and the two across it 0.84 each on average. These counts move charge from anions to cations, so they compare only between sites with like neighbours, and to about 0.03 electron. In our tests an imbalance of under 0.2 electron followed the gradient poorly.", "The gradient at Pd1 and Pd2 is what is left of large parts that cancel. In our repeats of gradients over 0.3 × 10²¹ V/m² that passed our other checks, our DFT code's and VASP's sizes differed by over a quarter at 3 of 36 sites of Pd and 12 of 55 of Pt.", "At La, Pd1, Pd2 and Zn, a coarser mesh of k-points may change the gradient by up to a quarter, or by 0.04 × 10²¹ V/m² where it is small."]}, "run_times": {"this_property": ["Our DFT code, r²SCAN single point with electric field gradients (8 atoms, 3,267 k-points): 19 s on 16 vCPUs (AMD EPYC).", "Our DFT code, r²SCAN single point with electric field gradients (8 atoms, 1,350 k-points): 23 s on 4 vCPUs (AMD EPYC).", "Our DFT code, r²SCAN single point (8 atoms, 722 k-points): 22 s on 4 vCPUs (AMD EPYC).", "Together these used 8.1 vCPU-minutes."]}}